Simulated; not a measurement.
{"formula": "AgCoCr4Se8", "space_group": "F-43m", "property": "band gap", "method": {"name": "HSE06, without phonons or spin–orbit coupling", "program": "dft", "known_error": "In our tests HSE06 left no gap in two magnets that are measured to have one of about 1 eV or more."}, "notes": ["The calculation keeps the crystal's symmetry, so it could miss a gap that needs orbitals or charges to order, or atoms to pair.", "The remaining notes are on the crystal's structure and ground state.", "Without a U, r²SCAN can turn an insulating sulfide or selenide with moments into a metal, as r²SCAN did GaV₄S₈ in our tests, though most such metals had no gap in HSE06 either.", "r²SCAN can give a metal moments that are too large, or that the real one lacks, and can choose the wrong order."], "caution": "The crystal's structure or ground state is in some doubt; see the notes after the results.", "values": {"band_gap_eV": 0.0}, "structure": {"cell": {"a": 10.556}, "sites": [["Ag", "4a", 0, 0, 0], ["Co", "4c", 0.25, 0.25, 0.25], ["Cr", "16e", 0.6254, 0.6254, 0.6254], ["Se", "16e", 0.3821, 0.3821, 0.3821], ["Se", "16e", 0.8617, 0.8617, 0.8617]], "relaxed_in": "r²SCAN", "starting_structure": "a calculated one, made by putting other elements into a structure from the Materials Project or the Crystallography Open Database and relaxing it with the learned potential PET-OMat"}, "ground_state": {"method": "r²SCAN", "program": "dft", "energy_above_hull_meV_per_atom": 7, "band_gap_eV": 0.0, "magnetic_order": "ferrimagnetic"}, "notes_on_the_results": {"notes": ["It isn't counted as a half-metal in HSE06: the majority spin has a gap of 1.35 eV, but the Fermi level lies at or beyond its lower edge.", "The remaining notes are on the crystal's structure and ground state.", "The Co ions lie on a symmetry axis and, by a rough count from the net moment, may have their d level partly filled, and no run started from a Jahn–Teller distortion that alternates from ion to ion. So r²SCAN could have missed a gap that needs such a distortion, or an order of the orbitals or charges.", "The ground state's Fermi level lies about 0.4 eV below a gap of about 0.4 eV, with 1 hole between them for every 14 atoms."]}, "run_times": {"this_property": ["HSE06 single point with band energies (14 atoms, 4×4×4 k-mesh, bands at 1 k-point, spin-polarised): 3.5 min on 16 vCPUs (AMD EPYC).", "HSE06 single point with band energies (14 atoms, 4×4×4 k-mesh, bands at 1 k-point, spin-polarised): 3.3 min on 32 vCPUs (AMD EPYC).", "PBEsol+U single point, 6 runs (14 atoms, 2×2×2 k-mesh, spin-polarised): 9 to 16 s each on 4 vCPUs (AMD EPYC), summing to 82 s.", "PBEsol+U search for the lowest filling of the orbitals (14 atoms, 2×2×2 k-mesh, spin-polarised, light settings): 45 s on 4 vCPUs (AMD EPYC).", "Together these used 2.8 vCPU-hours."]}}